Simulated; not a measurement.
{"formula": "Fr2GaAlSe4", "space_group": "C2", "property": "electric field gradients and quadrupole couplings", "method": {"name": "r²SCAN+rVV10", "program": "dft", "known_error": "In our tests on 74 crystals, 83 quadrupole couplings of various elements lay typically 10% from the measured ones, and within 25% four times in five, though small ones can be far off."}, "notes": ["The gradients are for atoms at rest. Vzz is the tensor's principal value of largest size. A coupling is the size of eQVzz/h, for the isotope's tabulated quadrupole moment Q (Stone, IAEA, INDC(NDS)-0833, 2021). A site's number counts its element's sites in the structure's order.", "We haven't compared a gradient at Fr1 and Fr2 with measurement, so the known error doesn't cover it.", "The values leave out spin–orbit coupling.", "The remaining notes are on the crystal's structure and ground state.", "Nearly all the compounds of Fr from which the hull is built are copies of like elements' compounds, so a missing competing phase is likelier than usual.", "The gap in r²SCAN+rVV10 is typically 20 to 30% too narrow, by our tests."], "structure": {"cell": {"a": 7.674, "b": 12.782, "c": 6.119, "beta": 113.32}, "sites": [["Fr", "2a", 0, 0, 0], ["Fr", "2b", 0, 0.2859, 0.5], ["Ga", "2a", 0, 0.641, 0], ["Al", "2b", 0, 0.6453, 0.5], ["Se", "4c", 0.1845, 0.5396, 0.3472], ["Se", "4c", 0.1838, 0.7471, 0.8427]], "relaxed_in": "r²SCAN+rVV10", "starting_structure": "a guess, made by putting other elements into another crystal's structure, with its cell estimated from like compounds, by learned potentials and a fit to DFT's volumes"}, "values": {"sites": {"Fr1": {"Vzz_1e21_V_per_m2": 13.3, "asymmetry": 0.21}, "Fr2": {"Vzz_1e21_V_per_m2": 13.1, "asymmetry": 0.27}, "Ga": {"Vzz_1e21_V_per_m2": -1.08, "asymmetry": 0.12, "isotope": "69Ga", "quadrupole_coupling_size_MHz": 4.49, "highest_NQR_line_MHz": 2.25}, "Al": {"Vzz_1e21_V_per_m2": -0.26, "asymmetry": 0.21, "Vzz_axis": "at 47° to its shortest bond (to Se)", "isotope": "27Al", "quadrupole_coupling_size_MHz": 0.925, "highest_NQR_line_MHz": 0.275}, "Se1": {"Vzz_1e21_V_per_m2": -18.5, "asymmetry": 0.71}, "Se2": {"Vzz_1e21_V_per_m2": -18.6, "asymmetry": 0.66}}}, "ground_state": {"method": "r²SCAN+rVV10", "program": "dft", "energy_above_hull_meV_per_atom": 2, "magnetic_order": "none"}, "notes_on_the_results": {"notes": ["By Löwdin's projections, Al's p orbital along the axis of Vzz holds 0.52 electrons, and the two across it 0.59 each on average. These counts move charge from anions to cations, so they compare only between sites with like neighbours, and to about 0.03 electron. In our tests an imbalance of under 0.2 electron followed the gradient poorly."]}, "run_times": {"this_property": ["r²SCAN+rVV10 single point with electric field gradients (8 atoms, 150 k-points): 29 s on 4 vCPUs (AMD EPYC).", "r²SCAN+rVV10 single point (8 atoms, 150 k-points): 37 s on 4 vCPUs (AMD EPYC).", "Together these used 4.4 vCPU-minutes."]}}